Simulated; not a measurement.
{"formula": "Ba2Gd(BO3)2Cl", "space_group": "P2_1/m", "property": "electronic permittivity and Born charges", "method": {"name": "HSE06 perturbation theory, with the ions held, on the structure from r²SCAN, in its magnetic order", "program": "dft", "known_error": "In our tests of HSE06 on 15 magnetic insulators, beside four in which it gave no value or didn't finish, the electronic permittivity was typically 6% from the measured one, and no crystal's mean error was much over 10%, except in two compounds of Eu, whose values were 20 and 51% too high."}, "notes": ["The indices and the reflectance, at normal incidence, hold well below the gap and above the vibrations, and the polarisability is by Clausius and Mossotti's relation. A single permittivity is a mean over directions, and the single index and the reflectance follow from the mean electronic permittivity. The principal indices are listed lowest first, and the birefringence is their spread.", "Tensors have x along a and y in the plane of a and b, and a Born tensor is that of the atom at its site's listed position, with a row for each direction of the field. An element's sites are numbered in the structure's order.", "The structure's stability wasn't tested in HSE06.", "The remaining notes are on the crystal's structure and ground state.", "The gap in r²SCAN is typically 20 to 30% too narrow, by our tests.", "r²SCAN can choose the wrong magnetic order, or give one to a crystal that really has none."], "values": {"electronic_permittivity": 3.03, "refractive_index": 1.74, "principal_refractive_indices": [1.686, 1.763, 1.773], "birefringence": 0.087, "reflectance_below_the_gap": 0.073, "electronic_polarisability_Å3_per_formula_unit": 18.9, "electronic_permittivity_tensor": [[3.08, 0, -0.12], [0, 3.11, 0], [-0.12, 0, 2.9]], "born_charges_e": [{"site": "Ba1", "mean": 2.68, "tensor": [[2.88, 0, -0.12], [0, 2.72, 0], [-0.18, 0, 2.43]]}, {"site": "Ba2", "mean": 2.67, "tensor": [[2.44, 0, -0.34], [0, 2.68, 0], [-0.28, 0, 2.88]]}, {"site": "Gd", "mean": 3.94, "tensor": [[4.09, 0, 0.01], [0, 3.8, 0], [0.17, 0, 3.94]]}, {"site": "B1", "mean": 2.1, "tensor": [[1.94, 0, -1.09], [0, 2.95, 0], [-1.24, 0, 1.42]]}, {"site": "B2", "mean": 2.08, "tensor": [[3.0, 0, -0.44], [0, 2.73, 0], [-0.55, 0, 0.52]]}, {"site": "O1", "mean": -1.99, "tensor": [[-2.19, 0, 0.59], [0, -1.66, 0], [0.65, 0, -2.12]]}, {"site": "O2", "mean": -2.0, "tensor": [[-3.25, 0, 0.16], [0, -1.58, 0], [0.27, 0, -1.17]]}, {"site": "O3", "mean": -2.06, "tensor": [[-1.58, -0.2, 0.36], [-0.18, -2.65, 0.51], [0.35, 0.44, -1.95]]}, {"site": "O4", "mean": -2.02, "tensor": [[-2.13, 0.21, 0.25], [0.2, -2.48, -0.38], [0.24, -0.32, -1.45]]}, {"site": "Cl", "mean": -1.3, "tensor": [[-1.47, 0, -0.01], [0, -1.35, 0], [-0.04, 0, -1.09]]}]}, "structure": {"cell": {"a": 6.478, "b": 5.336, "c": 11.384, "beta": 95.91}, "sites": [["Ba", "2e", 0.0939, 0.25, 0.2084], ["Ba", "2e", 0.3413, 0.25, 0.5735], ["Gd", "2e", 0.3461, 0.25, 0.9114], ["B", "2e", 0.6249, 0.25, 0.2778], ["B", "2e", 0.7894, 0.25, 0.9246], ["O", "2e", 0.4748, 0.25, 0.3545], ["O", "2e", 0.9902, 0.25, 0.9023], ["O", "4f", 0.2893, 0.5292, 0.7584], ["O", "4f", 0.3227, 0.5306, 0.0673], ["Cl", "2e", 0.8497, 0.25, 0.5848]], "relaxed_in": "r²SCAN", "starting_structure": "a calculated one from the Materials Project"}, "ground_state": {"method": "r²SCAN", "program": "dft", "energy_above_hull_meV_per_atom": 0, "magnetic_order": "antiferromagnetic"}, "run_times": {"this_property": ["HSE06 single point (24 atoms, 8 k-points, spin-polarised): 39 s on 16 vCPUs (AMD EPYC).", "HSE06 DFPT permittivity and Born charges with their ground state (24 atoms, 8 k-points, further k-points of its own for the field's response, spin-polarised): 5.7 min on 32 vCPUs (AMD EPYC).", "Together these used 3.2 vCPU-hours."]}}